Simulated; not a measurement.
{"formula": "BiMg2VO6", "space_group": "Cmcm", "property": "point defect", "of": {"defect": "Bi vacancy"}, "method": {"name": "r²SCAN supercell at one k-point, searched from several starting structures in PBEsol, corrected for its size, and set against HSE06's band edges", "program": "VASP 6.6.1, with our DFT code for the band edges and the permittivity, and pydefect 0.10.1 for the correction"}, "notes": ["Charges from +3 to −3 were calculated, in a supercell of 80 atoms whose images lie 9.6 Å apart. There, at one mean-value k-point, away from Γ, VASP relaxed 40 defect structures with PBEsol, and then, with r²SCAN, the best at each charge that the defect held. A relaxation stops, often at its first step in the second functional, once it is predicted to gain under 4 meV more in the first or 8 meV in the second, and that gain is counted. One that runs out of steps may have up to 50 meV left. The size correction (after Kumagai and Oba) uses a static permittivity of 7.5 to 16.7 by axis.", "The band edges are HSE06's, by our DFT code, 4.7 eV apart. Aligned by the mean electrostatic potential, HSE06's valence-band top lies 0.64 eV below r²SCAN's, and its conduction-band bottom 0.36 eV above r²SCAN's, whose gap is 3.69 eV with the supercell's settings. These values leave out spin–orbit coupling, which narrows the ground state's gap by 0.31 eV. Unless it is said below, a deep level stays put while those edges move, so its depth changes by that edge's shift.", "Each charge's spin was chosen at a k-point that splits degenerate levels, and in PBEsol unless another came close there, so a higher one may be the true one. Only the nearest neighbours are listed, so longer bonds may be left out.", "The remaining notes are on the crystal's structure and ground state.", "With spin–orbit coupling a gap in r²SCAN is usually too narrow, so it needn't be nearer the real one than the gap without."], "caution": "Some of these results are doubtful; see the notes after them.", "structure": {"cell": {"a": 7.909, "b": 12.312, "c": 5.448}, "sites": [["Bi", "4c", 0, 0.0921, 0.25], ["Mg", "8g", 0.1918, 0.4114, 0.25], ["V", "4c", 0, 0.6981, 0.25], ["O", "8e", 0.1693, 0, 0], ["O", "8f", 0, 0.3838, 0.0084], ["O", "8g", 0.1744, 0.7761, 0.25]], "relaxed_in": "r²SCAN", "starting_structure": "a calculated one from the Materials Project"}, "values": {"stable_charges": null, "transition_levels": null, "formation_energy_with_fermi_level_at_valence_band_top_eV": null, "formation_energy_with_fermi_level_in_mid_gap_eV": null}, "ground_state": {"method": "r²SCAN", "program": "our DFT code", "energy_above_hull_meV_per_atom": 6, "magnetic_order": "none"}, "notes_on_the_results": {"notes": ["The defect's levels aren't settled, since at a charge of +3 the whole cell rearranged. Started from the same rearrangement, the perfect supercell falls by 0.31 eV in PBEsol, so at the search's rough settings the crystal itself isn't stable.", "The study goes on without counting those runs of the defect, so none of the numbers below is settled. That leaves no calculated state at a charge of +3, though one there may be stable. It may lie far lower, so any formation energy below may be far too high, and any charge beyond those that were calculated is a guess. Started from the distortion around one of the defect's states, the perfect supercell falls by 0.32 eV in PBEsol, and each state's energy may hold a gain of that kind. As the Fermi level rises through the gap, the defect's charge goes from +2 to +1, then −2, then −3. (+2/+1) lies 1.09 eV above the valence-band top and 3.59 eV below the conduction-band bottom. (+1/−2) lies 1.59 eV above the valence-band top and 3.10 eV below the conduction-band bottom. It takes more than one electron at once (negative U), and there the charge 0 lies 0.06 eV higher and −1 lies 0.20 eV higher. (−2/−3) lies 2.25 eV above the valence-band top and 2.44 eV below the conduction-band bottom.", "At a charge of −3, its 4 nearest O (at first 2.22 Å away) move about 0.3 Å outwards. At a charge of −2, with one unpaired electron and 72% of the atoms' spin on two O, its 4 nearest O (at first 2.22 Å away) move about 0.25 Å outwards. At a charge of +1, with two unpaired electrons and 90% of the atoms' spin on two O, one O atom nearby moves 1.3 Å towards the site, and then has 1 O at 1.23 Å, while 2 other O atoms move 0.7 to 0.8 Å towards the site. At a charge of +2, with one unpaired electron and 93% of the atoms' spin on three O, one O atom nearby moves 2.9 Å, into the empty site, and then has 2 O at 1.36 Å.", "Formation energy, not settled: 3.79 eV with the Fermi level in mid-gap (2.70 eV at the valence-band top and −3.24 eV at the conduction-band bottom), under the conditions of growth that favour the defect most, with a chemical potential, counted from the element at 0 K, of −1.78 eV for Bi, in equilibrium with O₂ gas at 1000 K and 1 bar, solid MgO from the Materials Project, solid BiMgVO₅ from the Materials Project and solid Mg₃V₂O₈ from the Materials Project. Under the conditions that favour it least, it costs 1.78 eV more. Where the energy is below zero, the defect would form until it had moved the Fermi level. These energies put the crystal 6 meV per atom above its competing phases of other formulas, which is within the functional's error, so it is taken as level with them, which narrows the chemical potentials' range or fixes them.", "At a charge of −2 the defect can capture an electron from the conduction-band bottom, which frees 2.44 eV. Its luminescence isn't settled, since its levels aren't, so these numbers are only for information. The atoms then move, by 8.1 amu^½ Å in mass-weighted distance, and give 0.75 eV to phonons, so the emission peaks at 1.69 eV. Of that relaxation, 0.34 eV is the correction for the cell's size, mostly for the ions' polarisation beyond it. The motion and its forces are only those within the cell. By the forces that set off that motion, the phonons' mean energy is 59 meV, and so the Huang–Rhys factor is 13. That makes the band 0.50 eV wide at half its height in the cold, and 0.55 eV at 300 K. The two states' parabolas cross 0.95 eV up, which is the classical barrier to capture without light. Any error in HSE06's gap passes into these energies.", "At a charge of +3, +2 and +1 at least one starting structure didn't settle, or rearranged the whole cell, and is left out. At a charge of −1 or above, the vacancy's holes can bond the anions around it in many ways. So further starting structures brought those anions together, or moved one towards the empty site. The most promising new structures, if any, were also relaxed in r²SCAN, and count where it finds them clearly lower. A still lower one isn't ruled out. Not every starting structure settled in the search for a distortion that traps a hole at a charge of −3, so a lower state at a charge of −2 may have been missed.", "These further numbers aren't settled. A state at a charge of +3 isn't counted, since the whole cell rearranged. If it is counted, then by r²SCAN's own states, at +3, +2, +1, 0, −1, −2 and −3, (+3/+2) lies 0.43 eV above the valence-band top. A rearranged cell's energy may include the 0.31 eV that the perfect supercell gains too. At a charge of −2 the search for a trapped hole found one that is bound by 2.59 eV, but without the hole that structure relaxes in PBEsol to 0.11 eV below the counted one at −3. The distortion that traps the hole costs 0.92 eV, so that its light would peak at 1.18 eV.", "Another form of this crystal is 1 meV per atom lower, so this one may be unstable to a distortion that this supercell can't hold.", "The remaining notes are on the crystal's structure and ground state.", "Without spin–orbit coupling, a wide gap in r²SCAN of an oxide of Bi is typically within about 10% of the measured edge of absorption."], "on_the_method": {"known_error": "This sort of defect wasn't checked systematically, but donors' levels deeper than 0.1 eV were 0.4 eV from measured ones on average, and anion vacancies' 0.6 eV; formation energies were 0.5 eV off for Schottky and Frenkel pairs, nearly all in halides, and a like calculation of neutral oxygen vacancies was 0.8 eV off."}}, "run_times": {"this_property": ["Our DFT code, r²SCAN single point (20 atoms, 48 k-points): 14 s on 4 vCPUs (AMD EPYC).", "Our DFT code, HSE06 single point with band energies (20 atoms, 36 k-points, bands at 3 k-points): 83 s on 16 vCPUs (AMD EPYC).", "Our DFT code, r²SCAN single point with band energies (20 atoms, 90 k-points, bands at 4 k-points): 16 s on 4 vCPUs (AMD EPYC).", "Our DFT code, r²SCAN DFPT Γ-point phonons, permittivity and Born charges with their ground state (20 atoms, 48 k-points, further k-points of its own for the field's response): 43 s on 16 vCPUs (AMD EPYC).", "pydefect, finite-size charge corrections, 54 runs: 2 to 12 s each on 4 vCPUs, summing to 3.1 min.", "Its runs, timed or not, include those on the perfect crystal, and any on an element, but not those behind its hull of competing phases."]}}